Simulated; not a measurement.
{"formula": "EuRh2Ge2", "space_group": "I4/mmm", "property": "electric field gradients and quadrupole couplings", "method": {"name": "r²SCAN", "program": "dft", "known_error": "In our tests on 74 crystals, none a known magnet or with a U, 83 quadrupole couplings lay typically 10% from the measured ones, but small ones can be far off, and in four salts with nearly degenerate d orbitals Fe's Mössbauer splittings were mostly 1.6 to 3 times too large."}, "notes": ["The gradients are for atoms at rest. Vzz is the tensor's principal value of largest size. A coupling is the size of eQVzz/h, for the isotope's tabulated quadrupole moment Q (Stone, IAEA, INDC(NDS)-0833, 2021).", "Spin–orbit coupling is left out, which can move the gradients at and beside Eu. In our tests it moved some heavy elements' by next to nothing, and Bi's in Bi₂Se₃ by over half.", "We haven't compared a gradient at Eu with measurement, so the known error doesn't cover it.", "The gradients are those of the magnetic state, whose order, uneven filling of the orbitals or slight distortion can give a site a gradient or an asymmetry that the structure's symmetry forbids. Where it makes a site's atoms differ, the largest is given. An NQR line leaves out the hyperfine field of that order, which would split it.", "The remaining notes are on the crystal's structure and ground state.", "r²SCAN puts Eu's filled 4f levels too high, which narrows the gap of a compound of divalent Eu or closes it, and its volume can be 5% too small.", "r²SCAN can choose the wrong magnetic order in a metal."], "caution": "Some of these results are doubtful; see the notes after them.", "values": {"sites": {"Eu": {"Vzz_1e21_V_per_m2": -10.1, "asymmetry": 0.0, "Vzz_axis": "along c", "isotope": "151Eu", "quadrupole_coupling_size_MHz": 222, "highest_NQR_line_MHz": 66.5}, "Rh": {"Vzz_1e21_V_per_m2": -0.96, "asymmetry": 0.0}, "Ge": {"Vzz_1e21_V_per_m2": 5.39, "asymmetry": 0.0, "isotope": "73Ge", "quadrupole_coupling_size_MHz": 25.5, "highest_NQR_line_MHz": 4.26}}}, "structure": {"cell": {"a": 4.163, "c": 10.589}, "sites": [["Eu", "2a", 0, 0, 0], ["Rh", "4d", 0, 0.5, 0.25], ["Ge", "4e", 0, 0, 0.3715]], "relaxed_in": "r²SCAN", "starting_structure": "a calculated one from the Materials Project"}, "ground_state": {"method": "r²SCAN", "program": "dft", "energy_above_hull_meV_per_atom": 0, "magnetic_order": "ferromagnetic", "kind_of_order_is_decided_in_this_method": false}, "notes_on_the_results": {"notes": ["At Rh and Ge, a coarser mesh of k-points may change the gradient by up to a quarter, or by 0.04 × 10²¹ V/m² where it is small.", "The remaining notes are on the crystal's structure and ground state.", "The magnetic order is undecided, since the lowest states are too close to rank with confidence."]}, "run_times": {"this_property": ["r²SCAN single point with electric field gradients (5 atoms, 4,608 k-points, spin-polarised): 47 s on 16 vCPUs (AMD EPYC).", "r²SCAN single point with electric field gradients (5 atoms, 2,025 k-points, spin-polarised): 78 s on 4 vCPUs (AMD EPYC).", "Together these used 18 vCPU-minutes."]}}